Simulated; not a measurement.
{"formula": "KEu2Cl6", "space_group": "P-31m", "property": "relaxed structure and formation energy", "method": {"name": "r²SCAN+rVV10", "program": "dft"}, "notes": ["A learned potential took the relaxation's first steps, and DFT finished it. No distortion of lower symmetry was looked for, except any that an order of spins or orbitals brings, so the crystal may be unstable against one.", "The hull is built from a list of measured and predicted phases of these elements, in the same method. Most of those were relaxed by a learned potential and then loosely by DFT, which in a few left the potential's cell as it was.", "The formation energy is relative to bcc K, distorted bcc Eu (antiferromagnetic in r²SCAN+rVV10) and Cl₂ molecules.", "Our list of phases has no other structure of this formula, so none was compared.", "r²SCAN can make the volume of a compound of divalent Eu 5% too small."], "caution": "Some of these results are doubtful; see the notes after them.", "structure": {"cell": {"a": 7.271, "c": 6.292}, "sites": [["K", "1a", 0, 0, 0], ["Eu", "2d", "1/3", "2/3", 0.5], ["Cl", "6k", 0.3629, 0, 0.2605]], "relaxed_in": "r²SCAN+rVV10", "before_relaxation": {"source": "a guess, made by putting other elements into another crystal's structure, and relaxing or resizing it with learned potentials", "space_group": "P-31m", "cell": {"a": 7.217, "c": 6.766}, "sites": [["K", "1a", 0, 0, 0], ["Eu", "2d", "1/3", "2/3", 0.5], ["Cl", "6k", 0.3576, 0, 0.2752]]}}, "values": {"formation_energy_eV_per_atom": -2.578, "energy_above_hull_meV_per_atom": 37, "cohesive_energy_eV_per_atom": 4.09, "band_gap_eV": 0.0, "states_at_fermi_level_per_eV_per_atom": 1.04, "unenhanced_sommerfeld_coefficient_mJ_per_K2_per_mol_of_atoms": 2.45, "density_g_per_cm3": 3.2, "volume_Å3_per_atom": 32.01, "magnetic_order": "ferromagnetic", "kind_of_order_is_decided_in_this_method": false, "net_moment_μB_per_formula_unit": 13.0, "dimensions_of_bonding": 3, "is_polar": false, "nearest_neighbours_Å": {"Eu–Cl": 2.77, "K–Cl": 3.11}, "neighbours": {"K": "6 Cl at 3.11 Å [KCl₆ octahedron, angles 85 to 95°]", "Eu": "6 Cl at 2.77 Å [EuCl₆ octahedron, angles 81 to 93°]", "Cl": "2 Eu at 2.77 Å (99° apart) and 1 K at 3.11 Å"}, "lowest_mixture_of_other_formulas": [{"formula": "Eu2Cl5", "space_group": "C2/c", "share_of_atoms": 0.778, "formation_energy_eV_per_atom": -2.708, "structure_is_by_analogy": true}, {"formula": "KCl", "space_group": "Fm-3m", "share_of_atoms": 0.222, "formation_energy_eV_per_atom": -2.288, "structure_is_from": "the Materials Project"}], "energy_above_that_mixture_meV_per_atom": 37}, "notes_on_the_results": {"notes": ["The states at the Fermi level are averaged over about 0.1 eV. Its bands overlap so little that this average may be what gives it most of them, so they and the Sommerfeld coefficient are only rough.", "Through its 6 Cl, Eu shares edges with 3 Eu. That count leaves out K.", "The magnetic order is undecided, since the lowest states are too close to rank with confidence.", "Any gap is under 0.05 eV, as the valence and conduction bands touch or nearly do. r²SCAN puts europium's filled 4f states too high, which often closes a gap, and then makes its magnetic order unreliable. In that functional the crystal's electrons nearly fill whole bands, so the real one may well be a semiconductor.", "r²SCAN+rVV10 can choose the wrong magnetic order in a metal."], "on_the_method": {"known_error": "On compounds with a large volume per atom in our tests, it missed measured formation enthalpies by 0.06 eV per atom and volumes by 1.7% on average. Its competing phases and elements may have used any of our builds. Put on one zero, their energies agreed within 0.13 meV per atom in nine of ten, but about one magnetic run in fifty ended in another state."}}, "run_times": {"relaxation_and_ground_state": ["The learned potential PET-OMat, first guess at the structure, which DFT may not use (9 atoms): 11 s on 4 vCPUs (AMD EPYC).", "r²SCAN+rVV10 single point, 7 runs (9 atoms, spin-polarised): from 9 s to 35 s (both of those: 150 k-points, light settings) on 4 vCPUs, summing to 2.1 min.", "r²SCAN+rVV10 single point, 17 runs (spin-polarised): from 4 s (9 atoms, 80 k-points, light settings) to 30 s (18 atoms, 96 k-points, light settings) on 16 vCPUs, summing to 4.3 min.", "r²SCAN+rVV10 relaxation, 3 runs (spin-polarised): from 12 s (18 atoms, 75 k-points, 2 steps) to 37 s (18 atoms, 75 k-points, 6 steps) on 16 vCPUs (Intel Xeon), summing to 64 s.", "r²SCAN+rVV10 single point with band energies, 3 runs (9 atoms, 392 k-points, spin-polarised): from 10 s (bands at 12 k-points) to 29 s (bands at 127 k-points) on 16 vCPUs, summing to 56 s.", "Together these used 1.8 vCPU-hours."]}}